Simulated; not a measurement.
{"formula": "NaInBr2", "space_group": "Fd-3m", "property": "band gap", "method": {"name": "HSE06, without phonons or spin–orbit coupling, but for the values that name the coupling", "program": "dft", "known_error": "In our tests on 31 oxides and halides of Zn, Cd, Ga, In, Ge, Sn or Sb, HSE06's gap was nearly always narrower than the measured one, by 0.55 eV on average."}, "caution": "The crystal's structure or ground state is in some doubt; see the notes after the results.", "structure": {"origin_choice": 2, "cell": {"a": 12.5}, "sites": [["Na", "16c", 0, 0, 0], ["In", "16d", 0.5, 0.5, 0.5], ["Br", "32e", 0.2388, 0.2388, 0.2388]], "relaxed_in": "r²SCAN+rVV10", "starting_structure": "a calculated one, made by putting other elements into a structure from the Materials Project or the Crystallography Open Database and relaxing it with the learned potential PET-OMat"}, "values": {"band_gap_eV": 2.93, "gap_type": "indirect", "valence_top_at": "L", "conduction_bottom_at": "Γ", "least_direct_gap_eV": 3.58, "least_direct_gap_at": "L", "band_gap_with_spin_orbit_eV": 2.91}, "ground_state": {"method": "r²SCAN+rVV10", "program": "dft", "energy_above_hull_meV_per_atom": 56, "band_gap_eV": 2.44, "magnetic_order": "none"}, "notes_on_the_results": {"notes": ["The gap with spin–orbit coupling is HSE06's, less the 0.02 eV that the coupling takes from the gap in r²SCAN on this structure.", "The remaining notes are on the crystal's structure and ground state.", "Another structure of this formula, one from Alexandria in space group R-3m, lies 6 meV per atom below the crystal."]}, "run_times": {"this_property": ["HSE06 single point with band energies, 2 runs (16 atoms, 3×3×3 k-mesh): 26 s (bands at 3 k-points) and 28 s (bands at 1 k-point) on 16 vCPUs (Intel Xeon).", "r²SCAN single point, 2 runs (16 atoms): 8 s (3×3×3 k-mesh) and 12 s (5×5×5 k-mesh) on 4 vCPUs (Intel Xeon).", "r²SCAN single point with band energies, 3 runs (16 atoms, 3×3×3 k-mesh): from 12 s (bands at 18 k-points) to 17 s (bands at 25 k-points) on 4 vCPUs (Intel Xeon), summing to 43 s.", "r²SCAN+SOC single point with band energies (16 atoms, 3×3×3 k-mesh, with a search for the band edges over many further k-points): 10 s on 16 vCPUs (Intel Xeon).", "Together these used 21 vCPU-minutes.", "Of these, the runs added for a study of the band edges with spin–orbit coupling (methods run: r²SCAN, r²SCAN+SOC) used 6.9 vCPU-minutes.", "A calculation may also rest on runs that weren't added for it."]}}